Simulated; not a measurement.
{"formula": "GdZnGa", "space_group": "P6_3/mmc", "property": "magnetic moments under pressure", "method": {"name": "r²SCAN, from cells of slightly less and more volume with the shape and atoms relaxed, at 0 K", "program": "dft", "known_error": "In our tests of r²SCAN on three strongly magnetic metals, the net moment's fall with pressure was within 12% of the measured one in two of them, but three times too small in YFe₂, and in 29 crystals whose d ln m/d ln V was 1 or more, another meta-GGA found no magnetic order in half, and typically differed by a factor of two in the rest."}, "notes": ["The remaining notes are on the crystal's structure and ground state.", "A real form can lie above another if it is made at high pressure or temperature. DFT can also misrank two forms, as r²SCAN puts rutile above anatase, and hcp Co above bcc.", "r²SCAN can choose the wrong magnetic order in a metal."], "caution": "The crystal's structure or ground state is in some doubt; see the notes after the results.", "structure": {"cell": {"a": 4.406, "c": 7.296}, "sites": [["Gd", "2a", 0, 0, 0], ["Zn", "2c", "1/3", "2/3", 0.25], ["Ga", "2d", "1/3", "2/3", 0.75]], "relaxed_in": "r²SCAN", "starting_structure": "a calculated one from the Materials Project"}, "values": {"log_moment_slope_with_log_volume": -0.04, "hydrostatic_bulk_modulus_GPa": 72.9}, "ground_state": {"method": "r²SCAN", "program": "dft", "energy_above_hull_meV_per_atom": 19, "magnetic_order": "ferromagnetic"}, "notes_on_the_results": {"notes": ["With 2% less and more volume (steps of 0.02 in ln V), and the shape and atoms relaxed, in the same magnetic order, the pressure changes by +1.52 and −1.40 GPa, which is a bulk modulus of 72.9 GPa. Each 1% of volume changes a by 0.19% and c by 0.61%.", "The integral of the spin density's size, which is 2.53 μB per atom, changes by +0.09% when squeezed and by −0.09% when stretched, so d ln m/d ln V is −0.04. The net moment changes by +0.011 and −0.012 μB per formula unit.", "The remaining notes are on the crystal's structure and ground state.", "The crystal lies 19 meV per atom above another structure of this formula, one built by analogy with a form of ErZnGa, in space group P6_3mc."]}, "run_times": {"this_property": ["r²SCAN relaxation in a fixed cell, 7 runs (6 atoms, 847 k-points, spin-polarised, 1 step): 10 to 12 s each on 16 vCPUs (AMD EPYC), summing to 76 s."]}}